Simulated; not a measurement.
{"formula": "Sr5NbN5", "space_group": "Pbcm", "property": "a calculation that gave no result", "of": {"calculation": "a search for hops in a learned potential", "settings": {"ion": "Sr", "by": "interstitial"}}, "method": {"name": "a search for hops in a learned potential, for the crystal as relaxed in r²SCAN", "program": "UPET 0.3.1, and the DFT code"}, "notes": ["The remaining notes are on the crystal's structure and ground state.", "The gap in r²SCAN is typically 20 to 30% too narrow, by our tests."], "structure": {"cell": {"a": 6.456, "b": 17.898, "c": 7.289}, "sites": [["Sr", "4c", 0.0412, 0.25, 0], ["Sr", "4d", 0.1855, 0.0805, 0.25], ["Sr", "4d", 0.495, 0.735, 0.25], ["Sr", "8e", 0.2913, 0.5753, 0.0065], ["Nb", "4d", 0.2783, 0.4069, 0.25], ["N", "4d", -0.0034, 0.4482, 0.25], ["N", "4d", 0.1423, 0.6761, 0.25], ["N", "4d", 0.4746, 0.489, 0.25], ["N", "8e", 0.352, 0.1539, 0.5317]], "relaxed_in": "r²SCAN", "starting_structure": "a measured one from the Crystallography Open Database"}, "ground_state": {"method": "r²SCAN", "program": "dft", "energy_above_hull_meV_per_atom": 0, "magnetic_order": "none"}, "notes_on_the_results": {"notes": ["No barrier is given for interstitial Sr in all three directions, since the search in the learned potential failed to reach the saddle of a hop that may decide the barrier, and a second search, in PET-OMat, gave no sound path either. So DFT had no sound path to calculate. The search ran in the learned potential PET-MAD, in a supercell of 88 atoms that repeats every 9.7 Å, with the crystal's lattice held. The interstitial and its saddles were then relaxed again in a cell of 264 atoms (14.6 Å), whose energies are given. The potential has no notion of charge. The interstitial can rest in several forms. Form A is a pair of Sr atoms 2.80 Å apart that share one Sr1 site. Form B, which is 0.09 eV higher, is at (0.24, 0.83, 0.25), with 4 N at 2.51 to 2.88 Å, 2 Nb at 3.23 to 3.66 Å and 5 Sr at 2.84 to 3.21 Å. Form C, which is 0.10 eV higher, is at (0.20, 0.83, 0.15), with 4 N at 2.54 to 2.85 Å, 2 Nb at 3.48 to 3.63 Å, 3 Sr at 2.75 to 2.95 Å and 2 more Sr at 3.34 to 3.41 Å. Form D, which is 0.85 eV higher, is a pair of Sr atoms 2.91 Å apart that share one Sr4 site (2 atoms of N have moved up to 1.6 Å). Energies are counted from the interstitial's lowest form. The interstitial's lowest hops are one from form A to form C, in which 2 atoms move together, by 1.40 and 1.16 Å, with its saddle at 0.10 eV; one from form A to form A, in which 3 atoms move, but not in step, by 2.12, 1.40 and 1.40 Å, at 0.11 eV; one from form B to form D, in which 3 atoms move together, by 3.15, 2.50 and 1.08 Å, at 0.90 eV in the smaller cell; one from form B to form C, in which 2 atoms move together, by 4.18 and 3.69 Å, at 1.08 eV; one from form B to form B, in which 2 atoms move together, by 4.18 and 4.18 Å, at 1.09 eV. A saddle that is given only for the smaller cell couldn't be followed into the larger. Of 120 candidate hops, 59 were followed to a saddle. The search dropped 13 of the 120 beforehand, for lying over about 5 eV halfway or for sliding to another resting place. As the potential relaxes them, without DFT, the hops that it followed to a saddle cross the crystal in all three directions at 1.16 eV, which is at best an upper limit. That figure doesn't count as a value. Halfway along, and roughly relaxed by the potential in the smaller cell, 4 hops whose saddles weren't reached lie at 0.11 eV (though its saddle is probably over 0.15), 0.71 eV, 0.73 eV and 0.73 eV. The search broke down there, so that is no result. 2 of their bands had their highest images at 20.96 eV and 1.50 eV when given up, which is no result either. The search was then repeated with PET-OMat as the potential. As the potential relaxes them, without DFT, the hops that it followed to a saddle cross the crystal in all three directions at 1.15 eV, which is at best an upper limit. That figure doesn't count as a value. Halfway along, and roughly relaxed by the potential in the smaller cell, 4 hops whose saddles weren't reached lie at 0.14 eV, 0.75 eV, 0.93 eV and 1.06 eV. The search broke down there, so that is no result. One of their bands had its highest image at 8.88 eV when given up, which is no result either. Every barrier, place, length and energy here, but the perfect crystal's, comes from structures that the learned potential relaxed and DFT didn't. Fixed settings of the search for hops, unless a run says otherwise: BFGS relaxes the defect's forms to 0.015 eV/Å or for 150 steps, whichever comes first. Each hop is first relaxed halfway along, in up to 5 of the roomiest ways past the atoms in between. Only hops that may bear on a barrier, and a few more, get a band, by one of those ways. Another way gets one only if its middle lies below that band's top, so a lower way can be missed. A band starts with 5 to 9 images between its ends, and has springs of 1 eV/Å² and the improved tangent. FIRE moves it to 0.3 eV/Å or for 25 steps, and then, with its top image climbing and looser limits for the others, to 0.04 eV/Å or for 80 steps. A band that passes a resting place is split there. A top image that hasn't settled is then moved on its own, by BFGS. A hop is given up if its ends relax to other places, if over 0.12 eV/Å is left on its top image, or if an atom jumps over 2.2 Å between images. In a larger cell BFGS relaxes each form and saddle to 0.01 eV/Å or for 110 steps, with a saddle kept from moving along its unstable mode, or along its band if none is found. It counts as lost there if its fastest atom's distance to one of its 4 nearest neighbours changes by over 0.3 Å. Any band still running 120 minutes into the search is stopped, and so is any relaxation at 180 minutes. Fixed settings of the denser bands in PET-MAD: up to 12 hops that still have no saddle, and may decide the easiest path or the barrier that was asked for, get such bands from two starts, and keep the lower. Those have 7 to 35 images between their ends, whatever number the run has set, and springs of 5 eV/Å². FIRE moves them whole for up to 250 steps, and only then do their top images climb, by BFGS. They are given up 220 minutes into the search, and in this potential the search's other two limits on time are 180 minutes longer than usual. In the supercell the potential has 0.16 eV for the saddle that limits its own easiest path, and on the same structures, with no atom moved, a second potential, PET-OMat, has 0.15 eV."]}, "run_times": {"this_calculation": ["The learned potential PET-MAD, relaxations and nudged elastic bands for an interstitial's hops, then single points of the smaller cell in PET-OMat (89 atoms, at least 59 paths, minima and saddles relaxed again with 265 atoms): 5.2 h on 16 vCPUs (AMD EPYC).", "The learned potential PET-OMat, relaxations and nudged elastic bands for an interstitial's hops, then single points of the smaller cell in PET-MAD (89 atoms, at least 75 paths, minima and saddles relaxed again with 265 atoms): 4.7 h on 16 vCPUs (AMD EPYC).", "Together these used 159 vCPU-hours."]}}